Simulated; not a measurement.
{"series": "A free film of a compound in the phase body-centred tetragonal (P4₂/mnm) with (100) faces, 3 layers of cations thick, at its crystal's own lattice, bare", "what_changes": "the compound", "about": "These values are gathered from the members' own records, and the series may have further members that aren't given here. A pair of members is compared in the methods that have both. The methods disagree on it if two put it in opposite orders, each by more than any stated margin, and it's otherwise too close to tell if one is within that margin. Signs are counted likewise. A percentage is null where the mean size is within the margin. Agreement between methods doesn't show that they're right.", "quantities": [{"quantity": "the mean surface energy of its two faces, in J/m²", "methods_and_checks": ["Single points, in VASP unless another code is named, on r²SCAN+rVV10 structures that the learned potential PET-MAD searched, at 0 K with static nuclei. One-shot HSE06 is HSE06's energy and levels on r²SCAN+rVV10's orbitals, without self-consistency. r²SCAN+rVV10's bare surface energies, as means over Wulff shapes, against 17 measured on oxides, nearly all by calorimetry on powders: 28% off on average (our mark is 25%), and 7 are too large in size; the changes between them are 79% off (mark 50%), and 37 of 49 go the right way. This missed our marks. The measurements disagree too: monoclinic ZrO2 has 3.45 J/m² by its heat of solution (Radha et al., 2009), and 1.93 by that of adsorbing water (Drazin and Castro, 2015). r²SCAN+rVV10's shifts of the outer atoms, against 18 from diffraction on TiO2, Al2O3, MgO and ZnO: 64% off on average (our mark is 40%), and 12 are too large in size; 16 of 18 have the right sign. This missed our marks. A search with twice the effort, from another seed, found a lower form, by over 0.02 J/m², in 0 of 40 bare films that keep their phase. The largest gain was 0.00 J/m², or 0% of their mean surface energy. The records give the forms so found, but a film with no such start may have missed as much."], "members": [{"member": "AlN", "r²SCAN+rVV10": 1.888, "r²SCAN": 1.716, "PBEsol": 1.654, "LDA": 1.732, "one-shot HSE06": 1.621, "HSE06": 1.617}, {"member": "GaN", "r²SCAN+rVV10": 1.462, "r²SCAN": 1.271, "PBEsol": 1.185, "LDA": 1.299, "one-shot HSE06": 1.173, "HSE06": 1.171}, {"member": "ZnO", "r²SCAN+rVV10": 0.911, "r²SCAN": 0.761, "PBEsol": 0.665, "LDA": 0.764, "one-shot HSE06": 0.661, "HSE06": 0.664}], "agreement": {"margin": 0.02, "all methods": {"on_each_member's_sign": {"agree": 3, "disagree": 0}, "on_each_pair's_order": {"agree": 3, "disagree": 0}}, "r²SCAN against r²SCAN+rVV10": {"on_each_member's_sign": {"agree": 3, "disagree": 0}, "on_each_pair's_order": {"agree": 3, "disagree": 0}, "mean_difference": -0.171, "mean_absolute_difference_as_percent_of_the_mean_size": 12.0, "mean_absolute_difference_in_changes_between_members_as_percent_of_their_mean_size": 4.2}, "PBEsol against r²SCAN+rVV10": {"on_each_member's_sign": {"agree": 3, "disagree": 0}, "on_each_pair's_order": {"agree": 3, "disagree": 0}, "mean_difference": -0.252, "mean_absolute_difference_as_percent_of_the_mean_size": 17.8, "mean_absolute_difference_in_changes_between_members_as_percent_of_their_mean_size": 4.4}, "LDA against r²SCAN+rVV10": {"on_each_member's_sign": {"agree": 3, "disagree": 0}, "on_each_pair's_order": {"agree": 3, "disagree": 0}, "mean_difference": -0.155, "mean_absolute_difference_as_percent_of_the_mean_size": 10.9, "mean_absolute_difference_in_changes_between_members_as_percent_of_their_mean_size": 1.6}, "one-shot HSE06 against r²SCAN+rVV10": {"on_each_member's_sign": {"agree": 3, "disagree": 0}, "on_each_pair's_order": {"agree": 3, "disagree": 0}, "mean_difference": -0.269, "mean_absolute_difference_as_percent_of_the_mean_size": 18.9, "mean_absolute_difference_in_changes_between_members_as_percent_of_their_mean_size": 4.0}, "HSE06 against r²SCAN+rVV10": {"on_each_member's_sign": {"agree": 3, "disagree": 0}, "on_each_pair's_order": {"agree": 3, "disagree": 0}, "mean_difference": -0.27, "mean_absolute_difference_as_percent_of_the_mean_size": 19.0, "mean_absolute_difference_in_changes_between_members_as_percent_of_their_mean_size": 4.5}}}, {"quantity": "the film's energy over the compound's usual crystal, in meV per cation", "methods_and_checks": ["Single points, in VASP unless another code is named, on r²SCAN+rVV10 structures that the learned potential PET-MAD searched, at 0 K with static nuclei. One-shot HSE06 is HSE06's energy and levels on r²SCAN+rVV10's orbitals, without self-consistency. r²SCAN+rVV10's bare surface energies, as means over Wulff shapes, against 17 measured on oxides, nearly all by calorimetry on powders: 28% off on average (our mark is 25%), and 7 are too large in size; the changes between them are 79% off (mark 50%), and 37 of 49 go the right way. This missed our marks. The measurements disagree too: monoclinic ZrO2 has 3.45 J/m² by its heat of solution (Radha et al., 2009), and 1.93 by that of adsorbing water (Drazin and Castro, 2015). r²SCAN+rVV10's shifts of the outer atoms, against 18 from diffraction on TiO2, Al2O3, MgO and ZnO: 64% off on average (our mark is 40%), and 12 are too large in size; 16 of 18 have the right sign. This missed our marks. A search with twice the effort, from another seed, found a lower form, by over 0.02 J/m², in 0 of 40 bare films that keep their phase. The largest gain was 0.00 J/m², or 0% of their mean surface energy. The records give the forms so found, but a film with no such start may have missed as much."], "members": [{"member": "AlN", "r²SCAN+rVV10": 713.1, "r²SCAN": 646.9, "PBEsol": 639.0, "LDA": 669.8, "one-shot HSE06": 617.5, "HSE06": 616.2}, {"member": "GaN", "r²SCAN+rVV10": 656.2, "r²SCAN": 573.9, "PBEsol": 543.9, "LDA": 596.3, "one-shot HSE06": 529.4, "HSE06": 528.3}, {"member": "ZnO", "r²SCAN+rVV10": 415.5, "r²SCAN": 348.4, "PBEsol": 309.4, "LDA": 357.2, "one-shot HSE06": 296.6, "HSE06": 295.7}], "agreement": {"margin": 3.0, "all methods": {"on_each_member's_sign": {"agree": 3, "disagree": 0}, "on_each_pair's_order": {"agree": 3, "disagree": 0}}, "r²SCAN against r²SCAN+rVV10": {"on_each_member's_sign": {"agree": 3, "disagree": 0}, "on_each_pair's_order": {"agree": 3, "disagree": 0}, "mean_difference": -71.9, "mean_absolute_difference_as_percent_of_the_mean_size": 12.1, "mean_absolute_difference_in_changes_between_members_as_percent_of_their_mean_size": 5.4}, "PBEsol against r²SCAN+rVV10": {"on_each_member's_sign": {"agree": 3, "disagree": 0}, "on_each_pair's_order": {"agree": 3, "disagree": 0}, "mean_difference": -97.5, "mean_absolute_difference_as_percent_of_the_mean_size": 16.4, "mean_absolute_difference_in_changes_between_members_as_percent_of_their_mean_size": 12.8}, "LDA against r²SCAN+rVV10": {"on_each_member's_sign": {"agree": 3, "disagree": 0}, "on_each_pair's_order": {"agree": 3, "disagree": 0}, "mean_difference": -53.8, "mean_absolute_difference_as_percent_of_the_mean_size": 9.0, "mean_absolute_difference_in_changes_between_members_as_percent_of_their_mean_size": 5.6}, "one-shot HSE06 against r²SCAN+rVV10": {"on_each_member's_sign": {"agree": 3, "disagree": 0}, "on_each_pair's_order": {"agree": 3, "disagree": 0}, "mean_difference": -114.0, "mean_absolute_difference_as_percent_of_the_mean_size": 19.1, "mean_absolute_difference_in_changes_between_members_as_percent_of_their_mean_size": 10.5}, "HSE06 against r²SCAN+rVV10": {"on_each_member's_sign": {"agree": 3, "disagree": 0}, "on_each_pair's_order": {"agree": 3, "disagree": 0}, "mean_difference": -115.0, "mean_absolute_difference_as_percent_of_the_mean_size": 19.3, "mean_absolute_difference_in_changes_between_members_as_percent_of_their_mean_size": 10.4}}}, {"quantity": "the film's gap, in eV", "methods_and_checks": ["Single points, in VASP unless another code is named, on r²SCAN+rVV10 structures that the learned potential PET-MAD searched, at 0 K with static nuclei. One-shot HSE06 is HSE06's energy and levels on r²SCAN+rVV10's orbitals, without self-consistency. The crystals' ionisation energies in HSE06, one-shot or self-consistent, against 9 from photoemission on oxides and GaN: 7% off on average (our mark is 10%), and 3 are too large in size; the changes between them are 71% off (mark 50%), and 24 of 27 go the right way. This missed our marks. A search with twice the effort, from another seed, found a lower form, by over 0.02 J/m², in 0 of 40 bare films that keep their phase. The largest gain was 0.00 J/m², or 0% of their mean surface energy. The records give the forms so found, but a film with no such start may have missed as much. One-shot gaps are wider than self-consistent ones by 10% in TiO2, 32% in CeO2, and within 5% of them in our other compounds that had both."], "members": [{"member": "AlN", "r²SCAN+rVV10": 3.63, "one-shot HSE06": 4.32, "HSE06": 4.32}, {"member": "GaN", "r²SCAN+rVV10": 2.33, "one-shot HSE06": 3.18, "HSE06": 3.18}, {"member": "ZnO", "r²SCAN+rVV10": 1.51, "one-shot HSE06": 2.9, "HSE06": 2.81}], "agreement": {"margin": 0.05, "all methods": {"on_each_member's_sign": {"agree": 3, "disagree": 0}, "on_each_pair's_order": {"agree": 3, "disagree": 0}}, "one-shot HSE06 against r²SCAN+rVV10": {"on_each_member's_sign": {"agree": 3, "disagree": 0}, "on_each_pair's_order": {"agree": 3, "disagree": 0}, "mean_difference": 0.977, "mean_absolute_difference_as_percent_of_the_mean_size": 39.2, "mean_absolute_difference_in_changes_between_members_as_percent_of_their_mean_size": 33.0}, "HSE06 against r²SCAN+rVV10": {"on_each_member's_sign": {"agree": 3, "disagree": 0}, "on_each_pair's_order": {"agree": 3, "disagree": 0}, "mean_difference": 0.947, "mean_absolute_difference_as_percent_of_the_mean_size": 38.0, "mean_absolute_difference_in_changes_between_members_as_percent_of_their_mean_size": 28.8}}}, {"quantity": "the crystal's ionisation energy through the film's faces, as their mean, in eV", "methods_and_checks": ["Single points, in VASP unless another code is named, on r²SCAN+rVV10 structures that the learned potential PET-MAD searched, at 0 K with static nuclei. One-shot HSE06 is HSE06's energy and levels on r²SCAN+rVV10's orbitals, without self-consistency. The crystals' ionisation energies in HSE06, one-shot or self-consistent, against 9 from photoemission on oxides and GaN: 7% off on average (our mark is 10%), and 3 are too large in size; the changes between them are 71% off (mark 50%), and 24 of 27 go the right way. This missed our marks. A search with twice the effort, from another seed, found a lower form, by over 0.02 J/m², in 0 of 40 bare films that keep their phase. The largest gain was 0.00 J/m², or 0% of their mean surface energy. The records give the forms so found, but a film with no such start may have missed as much. One-shot gaps are wider than self-consistent ones by 10% in TiO2, 32% in CeO2, and within 5% of them in our other compounds that had both."], "members": [{"member": "AlN", "r²SCAN+rVV10": 6.11, "one-shot HSE06": 6.67, "HSE06": 6.56}, {"member": "GaN", "r²SCAN+rVV10": 5.89, "one-shot HSE06": 6.43, "HSE06": 6.28}, {"member": "ZnO", "r²SCAN+rVV10": 5.99, "one-shot HSE06": 7.08, "HSE06": 6.8}], "agreement": {"margin": 0.05, "all methods": {"on_each_member's_sign": {"agree": 3, "disagree": 0}, "on_each_pair's_order": {"agree": 2, "disagree": 1}}, "one-shot HSE06 against r²SCAN+rVV10": {"on_each_member's_sign": {"agree": 3, "disagree": 0}, "on_each_pair's_order": {"agree": 2, "disagree": 1}, "mean_difference": 0.73, "mean_absolute_difference_as_percent_of_the_mean_size": 12.2, "mean_absolute_difference_in_changes_between_members_as_percent_of_their_mean_size": 250.0}, "HSE06 against r²SCAN+rVV10": {"on_each_member's_sign": {"agree": 3, "disagree": 0}, "on_each_pair's_order": {"agree": 2, "disagree": 1}, "mean_difference": 0.55, "mean_absolute_difference_as_percent_of_the_mean_size": 9.2, "mean_absolute_difference_in_changes_between_members_as_percent_of_their_mean_size": 190.9}}}, {"quantity": "the mean surface stress, in N/m", "methods_and_checks": ["Single points, in VASP unless another code is named, on r²SCAN+rVV10 structures that the learned potential PET-MAD searched, at 0 K with static nuclei. One-shot HSE06 is HSE06's energy and levels on r²SCAN+rVV10's orbitals, without self-consistency. It hasn't been checked against measurements. A search with twice the effort, from another seed, found a lower form, by over 0.02 J/m², in 0 of 40 bare films that keep their phase. The largest gain was 0.00 J/m², or 0% of their mean surface energy. The records give the forms so found, but a film with no such start may have missed as much."], "members": [{"member": "AlN", "r²SCAN+rVV10": -3.37}, {"member": "GaN", "r²SCAN+rVV10": -1.5}, {"member": "ZnO", "r²SCAN+rVV10": -1.44}]}]}